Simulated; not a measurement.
{"formula": "ThTe2I2", "space_group": "C2/m", "property": "effective masses", "method": {"name": "r²SCAN+rVV10 without spin–orbit coupling or phonons, as the bare bands' conductivity masses, averaged over each edge's carriers at 300 K", "program": "The DFT code and BoltzTraP2 26.3.1", "known_error": "We have no test on the bands of thorium, whose masses depend strongly on the functional."}, "notes": ["The layers lie in the ab plane.", "A carrier's mass is the harmonic mean over directions.", "The distance to the next band is the least at one k-point, among the states within 0.1 eV of the edge.", "In reality an actinide's 5f bands are much changed by spin–orbit coupling and by correlation, which are left out, so the figures for any edge that is made of them are only a rough guide.", "Coordinates of k are in the reciprocal axes of the conventional cell."], "caution": "The crystal's structure or ground state is in some doubt; see the notes after the results.", "values": {"electron_mass_mₑ": 0.43, "electron_masses_by_direction_mₑ": {"at 34° from a": 0.16, "at 34° from the normal to the ab plane": 2.8, "along b": 3.6}, "electron_mass_within_layers_mₑ": 0.42, "electron_density_of_states_mass_mₑ": 1.5, "effective_density_of_conduction_states_at_300_K_per_cm3": 4.4e+19, "conduction_bottom_at": "near k = (0.5, 0, −0.51)", "distance_to_the_next_conduction_band_eV": 0.66, "hole_mass_mₑ": 1.4, "hole_masses_by_direction_mₑ": {"at 32° from the normal to the bc plane": 0.7, "at 32° from c": 1.6, "along b": 40}, "hole_mass_within_layers_mₑ": 2.1, "hole_density_of_states_mass_mₑ": 4.2, "effective_density_of_valence_states_at_300_K_per_cm3": 2.2e+20, "valence_top_at": "near k = (0.27, 0.24, −0.27)", "distance_to_the_next_valence_band_eV": 0.25}, "structure": {"cell": {"a": 7.664, "b": 14.415, "c": 7.757, "beta": 110.69}, "sites": [["Th", "4g", 0, 0.1422, 0], ["Te", "4i", 0.1324, 0, 0.3424], ["Te", "4i", 0.3439, 0, 0.1215], ["I", "8j", 0.2294, 0.2081, 0.745]], "relaxed_in": "r²SCAN+rVV10", "starting_structure": "a measured one from the Crystallography Open Database"}, "ground_state": {"method": "r²SCAN+rVV10", "program": "dft", "energy_above_hull_meV_per_atom": 0, "magnetic_order": "none"}, "notes_on_the_results": {"notes": ["The remaining notes are on the crystal's structure and ground state.", "At its size, the gap in r²SCAN+rVV10 is typically 20 to 40% too narrow, by our tests, and can be under half the real one."]}, "run_times": {"this_property": ["r²SCAN+rVV10 single point with band energies, 6 runs (10 atoms, 3×3×3 k-mesh): from 10 s (bands at 46 k-points) to 41 s (bands at 320 k-points) on 16 vCPUs (AMD EPYC), summing to 2.9 min.", "r²SCAN+rVV10 single point with band energies (10 atoms, 3×3×3 k-mesh, bands at 2 k-points): 17 s on 4 vCPUs (AMD EPYC).", "BoltzTraP2, band interpolation and Boltzmann transport (10 atoms, 3 bands, 790 irreducible k-points): 25 s on 4 vCPUs (AMD EPYC).", "Together these used 49 vCPU-minutes."]}}